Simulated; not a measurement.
{"formula": "Hf2TiN2", "space_group": "C2/m", "property": "dilute substitutional solute", "of": {"solute": "Ag"}, "method": {"name": "r²SCAN supercell, relaxed in a fixed cell and corrected for its strain", "program": "dft", "known_error": "In pure non-magnetic metals, plain r²SCAN missed 22 measured heats of solution by 0.13 eV on average and up to 0.5, 32 changes of volume by 0.6 Å³ and up to 3.8, with transition metals' the worst, and 18 bindings with a vacancy by 0.07 eV and up to 0.2, and all three heats at saturation were 0.3 to 0.7 eV too high; no compound was checked."}, "notes": ["One atom of Ag took the place of one of Ti or Hf or N in a supercell of 60 atoms that repeats every 9.3 Å, and the atoms were relaxed in the fixed cell. Each of five unlike sites was calculated.", "An element's sites are numbered in the order in which the structure lists them.", "The values leave out spin–orbit coupling."], "structure": {"cell": {"a": 10.046, "b": 4.618, "c": 6.15, "beta": 114.09}, "sites": [["Hf", "4i", 0.0182, 0, 0.2659], ["Hf", "4i", 0.3258, 0, 0.8957], ["Ti", "4i", 0.3525, 0, 0.3972], ["N", "4i", 0.1696, 0, 0.0856], ["N", "4i", 0.4943, 0, 0.7496]], "relaxed_in": "r²SCAN", "starting_structure": "a calculated one from the Alexandria database"}, "values": {"replaces": "Ti", "heat_of_solution_from_its_element_eV": 2.67, "chemical_potential_of_the_replaced_atom_for_that_heat_from_its_element_eV": -0.54, "heat_of_solution_at_saturation_eV": 2.67, "change_of_volume_Å3_per_solute_atom": 3.7}, "ground_state": {"method": "r²SCAN", "program": "dft", "energy_above_hull_meV_per_atom": 28, "magnetic_order": "none"}, "notes_on_the_results": {"notes": ["Its heat of solution on Ti is 2.67 eV, counted from fcc Ag (space group Fm-3m). By these energies the host lies above a mixture of other phases, and so can't grow in equilibrium. The conditions that those would set stand in for its growth, and of them the one that favours the solute most is taken, with a chemical potential, counted from the element at 0 K, of −0.54 eV for Ti, in equilibrium with solid Hf₃N₂ from the Materials Project, solid HfTi₂N₂ from Alexandria and solid HfN from OQMD. The heat would be 3.11 eV on Hf1, 3.42 eV on Hf2, 5.11 eV on N2 and 5.22 eV on N1, in the growth that favours each. So those differences needn't be site preferences. The Ag prefers the site of Ti to that of Hf1 by 0.44 eV where the host is grown poorest in Ti or Hf or N. None of the compounds of Ag that were calculated would form first in that growth, so the heat at saturation is the same. The higher the heat at saturation, the less dissolves. The host lies 28 meV per atom above its competing phases of other formulas, and is taken as level with them for the chemical potentials, which is a convention: setting them by the host and some of those phases could move a heat by many times that much.", "With the Ag on Ti, relaxing moves the nearest atoms: 3 N by 0.08 to 0.19 Å outwards. The Ag ends 0.67 Å off the site, and as nearest neighbours has 2 N at 2.23 to 2.29 Å. By the cell's stress and the host's bulk modulus, each atom of Ag would swell the crystal by 3.7 Å³, or 29% of a mean atom's volume. The Ag has next to no moment.", "On Hf1 the Ag would change the volume by +1.8 Å³, ends 0.58 Å off the site, and has 4 N at 2.50 to 2.85 Å, 1 Hf at 2.70 Å and 3 Ti at 2.70 to 2.98 Å. On Hf2 it would change the volume by +3.2 Å³, ends 0.83 Å off the site, and has 4 N at 2.42 to 2.70 Å, 3 Ti at 2.65 to 2.72 Å and 1 Hf at 2.85 Å. On N2 it would change the volume by +15.3 Å³, ends 0.68 Å off the site, and has 2 Ti at 2.36 to 2.39 Å, 3 Hf at 2.50 to 2.63 Å and 1 N at 2.59 Å. On N1 it would change the volume by +18.0 Å³, and has 5 Hf at 2.44 to 2.57 Å and 1 Ti at 2.49 Å.", "No site between the atoms was calculated. Each cell was relaxed again after the Ag had been pushed 0.3 Å off its place, so that no symmetry could hold it. That gained no more than 0.02 eV. A lower form may still have been missed. Zero-point motion and the entropy of vibrations are left out."]}, "run_times": {"this_property": ["Choice of a supercell: 3 s on 16 vCPUs (AMD EPYC).", "r²SCAN single point (10 atoms, 1,134 k-points): 52 s on 16 vCPUs (AMD EPYC).", "r²SCAN single point, 12 runs: from 39 s (10 atoms, 1,134 k-points) to 13 min (60 atoms, 189 k-points) on 16 vCPUs, summing to 40 min.", "r²SCAN relaxation in a fixed cell, 16 runs (60 atoms, 3×3×3 k-mesh): from 43 s (4 steps) to 4.5 min (spin-polarised, 6 steps) on 16 vCPUs, summing to 33 min.", "Together these used 20 vCPU-hours.", "Its runs, timed or not, include those on the perfect crystal, but not any shared ones behind its elements' energies and its competing phases."]}}